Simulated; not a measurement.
{"guest": "Sc", "face": "CoAl(110)", "about": "Sc in place of Co, from the face inwards. That bears on whether it gathers at the face of a growing film of CoAl, or is buried in it. The face was cut from the crystal with a = 2.84 Å, with Al and Co outermost. It's the face that NiAl and RhAl have lowest in rev-vdW-DF2, and its surface energy is 5% above that of CoAl's own lowest, (210), at the middle of the film's range of chemical potentials. In r²SCAN+rVV10 a thinner clean slab has a lower magnetic state, which isn't used.", "method": "Plane-wave PAW DFT in VASP 6.6.1, with its usual datasets at 450 eV. rev-vdW-DF2 made the structures, from the proposals of the learned potential PET-MAD. RPBE, BEEF-vdW and r²SCAN+rVV10 are single points on those, with all lengths scaled to each one's own lattice. The face is an ideal one, in a small cell with no other defect, and energies are electronic unless they say otherwise. The slab is Al36Co36, 10.1 Å thick with its lowest 24 atoms held, in a cell of 0.68 nm² by 23.5 Å. Its k-mesh is 3×3 for structures and 4×4 shifted for energies, which are extrapolated from a Gaussian smearing of 0.2 eV, and have a dipole correction. The slab's runs have no spin, and each state was tested for a magnet from one start in rev-vdW-DF2. Against rev-vdW-DF2's, lengths are +1.3% in RPBE, +0.7% in BEEF-vdW, -0.7% in r²SCAN+rVV10. The guest is counted from solid Sc, and the atom that it replaces from ferromagnetic solid Co, which needn't be in equilibrium with this compound.", "search": "One Co atom was replaced in each of 3 of its planes. At each site, PET-MAD relaxed 32 starts up to 1.5 Å off the site, and DFT the lowest one or two that stayed within 2.4 Å of it and left the other atoms on theirs. Any structure in which whole planes of the film had slid was set aside, even if lower, since these values are for the unfaulted film. The guest may be lower between the atoms, on top of the face, or where a neighbour has filled the site, none of which is sought here, and nor is any barrier.", "known_errors": ["Our check against measurements, mostly quoted ones, had only lone atoms in pure metals, with no halogen and only two on a lattice site. It added the interstitials' zero-point energies. For the deepest H's energy against the enthalpy of solution in the bulk, in 14 cases (H), rev-vdW-DF2 was off by a mean 0.11 eV (24% of their mean size), and by 21% in the changes between them, which met our mark. The first figure is 42% in RPBE, 52% in BEEF-vdW and 23% in r²SCAN+rVV10. For the face's state against the deepest, beside the enthalpy of segregation, in 15 cases (C, S, Si and H), rev-vdW-DF2 was off by a mean 0.29 eV (23% of their mean size), and by 56% in the changes between them, which missed our mark. The first figure is 25% in RPBE, 25% in BEEF-vdW and 30% in r²SCAN+rVV10. Those on a lattice site were off by 0.70 eV (50%) and 0.75 eV (79%), against measurements that we had marked beforehand as weak.", "In random samples, the differences between a case's states and tops moved by a mean 0.01 eV (1% of their mean size) and at most 0.10 eV, in 174 cases, with two more k-points each way in rev-vdW-DF2. Lone atoms' formation energies then moved by a mean 0.01 eV (1% of their mean size) and at most 0.14 eV, in 171 cases. The Bader charges' grid wasn't tested.", "Our DFT code, a second code with its own datasets, differed on the energies between states and tops by a mean 0.02 eV (1% of their mean size) and at most 0.14 eV, in 122 cases, and in r²SCAN+rVV10 by a mean 0.02 eV (1% of their mean size) and at most 0.15 eV, in 122 cases. It didn't repeat the formation energies.", "On lattice sites, a larger slab moved those differences in rev-vdW-DF2 by a mean 0.11 eV (13% of their mean size) and at most 0.53 eV, in 18 cases, and the formation energies by a mean 0.09 eV (5% of their mean size) and at most 0.59 eV, in 20 cases.", "Between the atoms, a larger slab moved those differences in rev-vdW-DF2 by a mean 0.08 eV (4% of their mean size) and at most 0.37 eV, in 9 cases, and the formation energies by a mean 0.05 eV (4% of their mean size) and at most 0.20 eV, in 9 cases.", "With three times the starts, on the same potential, 1 of 119 states and 1 of 15 tops were new or over 0.05 eV lower."], "sites": [{"site_under_the_outermost_atoms_Å": 0.2, "the_guest_lies": "beside or over the vacancy, rather than in it", "formation_energy_eV": {"rev-vdW-DF2": -0.17, "RPBE": -0.13, "BEEF-vdW": -0.1, "r²SCAN+rVV10": -0.39, "range": "0.29 eV, 147% of their mean size", "signs": "agree"}, "energy_over_that_at_4.1_Å_eV": {"rev-vdW-DF2": -2.26, "RPBE": -2.19, "BEEF-vdW": -2.2, "r²SCAN+rVV10": -2.82, "range": "0.63 eV, 27% of their mean size", "signs": "agree"}, "in_rev-vdW-DF2": {"move_off_the_site_Å": 0.94, "height_over_the_clean_face's_outermost_atoms_Å": 0.74, "nearest_neighbours_Å": {"Al": [2.72, 2.72, 2.76, 2.76, 3.12, 3.12], "Co": [2.89, 2.89]}, "bader_charge_e": 1.18, "largest_move_of_a_film_atom_Å": 0.2, "it_and_its_neighbours_Å": "Sc 0.00 0.00 0.74; Al 1.46 2.15 -0.07; Al -1.46 -2.15 -0.07; Al -2.54 0.72 -0.06; Al 2.54 -0.72 -0.06; Co -0.93 2.59 -0.15; Co 0.93 -2.59 -0.15; Al -0.47 1.31 -2.06; Al 0.47 -1.31 -2.06"}}, {"site_under_the_outermost_atoms_Å": 2.1, "the_guest_lies": "in the site", "formation_energy_eV": {"rev-vdW-DF2": 0.84, "RPBE": 0.97, "BEEF-vdW": 0.96, "r²SCAN+rVV10": 1.06, "range": "0.22 eV, 23% of their mean size", "signs": "agree"}, "energy_over_that_at_4.1_Å_eV": {"rev-vdW-DF2": -1.25, "RPBE": -1.09, "BEEF-vdW": -1.14, "r²SCAN+rVV10": -1.37, "range": "0.28 eV, 23% of their mean size", "signs": "agree"}, "in_rev-vdW-DF2": {"move_off_the_site_Å": 0.45, "height_over_the_clean_face's_outermost_atoms_Å": -1.7, "nearest_neighbours_Å": {"Co": [2.48, 2.48, 2.82, 2.82], "Al": [2.62, 2.62, 2.64, 2.64, 2.72, 2.72, 2.82, 2.82]}, "bader_charge_e": 1.11, "largest_move_of_a_film_atom_Å": 0.55, "it_and_its_neighbours_Å": "Sc 0.00 0.00 -1.70; Co -1.82 -0.65 -0.15; Co 1.82 0.65 -0.15; Al -1.49 -2.12 -2.13; Al 1.49 2.12 -2.13; Al 2.51 -0.70 -2.12; Al -2.51 0.70 -2.12; Al 0.54 -1.48 0.53; Al -0.54 1.48 0.53; Co 0.94 -2.63 -2.10; Co -0.94 2.63 -2.10; Al 0.48 -1.35 -4.13; Al -0.48 1.35 -4.13"}}, {"site_under_the_outermost_atoms_Å": 4.1, "the_guest_lies": "in the site", "formation_energy_eV": {"rev-vdW-DF2": 2.09, "RPBE": 2.06, "BEEF-vdW": 2.1, "r²SCAN+rVV10": 2.43, "range": "0.37 eV, 17% of their mean size", "signs": "agree"}, "in_rev-vdW-DF2": {"move_off_the_site_Å": 0.12, "height_over_the_clean_face's_outermost_atoms_Å": -4.02, "nearest_neighbours_Å": {"Al": [2.59, 2.59, 2.61, 2.61, 2.63, 2.63, 2.65, 2.65], "Co": [2.73, 2.73, 2.79, 2.8, 2.87, 2.87]}, "bader_charge_e": 1.07, "largest_move_of_a_film_atom_Å": 0.27, "it_and_its_neighbours_Å": "Sc 0.00 0.00 -4.02; Al 1.48 2.13 -4.09; Al -1.48 -2.13 -4.09; Al 2.51 -0.72 -4.09; Al -2.51 0.72 -4.09; Al 0.51 -1.44 -1.87; Al -0.51 1.44 -1.87; Al 0.50 -1.40 -6.22; Al -0.50 1.40 -6.22; Co 1.85 0.65 -2.12; Co -1.85 -0.65 -2.12; Co 0.94 -2.63 -4.08; Co -0.94 2.63 -4.08; Co 1.87 0.66 -6.09; Co -1.87 -0.66 -6.09"}}], "doubts": ["Some of these results are doubtful; see the notes after them."], "notes_on_the_results": {"doubts": ["The state at 2.1 Å may be a magnet, as its test with spin gave no usable energy."]}, "run_times": ["rev-vdW-DF2 single points on a crystal at several volumes in VASP, 3 runs (2 atoms): 338 to 442 s each on 16 vCPUs (AMD EPYC).", "RPBE single points on a crystal at several volumes in VASP, 3 runs (2 atoms): 24 to 76 s each on 16 vCPUs (AMD EPYC).", "BEEF-vdW single points on a crystal at several volumes in VASP, 3 runs (2 atoms): 388 to 589 s each on 16 vCPUs (AMD EPYC).", "r²SCAN+rVV10 single points on a crystal at several volumes in VASP, 3 runs (2 atoms): 83 to 231 s each on 16 vCPUs (AMD EPYC).", "a search with the learned potential PET-MAD, 4 runs (72 atoms): 60 to 73 s each on 16 vCPUs (AMD EPYC).", "rev-vdW-DF2 relaxation of a slab in VASP, with the learned potential PET-MAD choosing the steps, 5 runs (72 atoms): 583 to 957 s each on 16 vCPUs (AMD EPYC).", "rev-vdW-DF2 single point on a slab in VASP, with Bader's charges by critic2, 4 runs (72 atoms): 580 to 852 s each on 16 vCPUs (AMD EPYC, Intel Xeon).", "RPBE, BEEF-vdW and r²SCAN+rVV10 single points on a slab in VASP, 4 runs (72 atoms): 2,520 to 3,953 s each on 16 vCPUs (AMD EPYC, Intel Xeon).", "rev-vdW-DF2 test for spin in VASP, 4 runs (72 atoms): 4,205 to 8,362 s each on 16 vCPUs (AMD EPYC, Intel Xeon)."]}